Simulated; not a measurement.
{"step": "Ni(iPr-amd)2* → Ni(CH3CH(CH3)NC(CH3)NC(CH3)CH3)(iPr-amd)* + H*", "abbreviations": {"iPr-amd": "N,N'-diisopropylacetamidinate, C8H17N2"}, "face": "NiAl(100)", "about": "Part of a network of reactions for the thermal atomic layer deposition of NiAl on itself. The slab was cut from the crystal at rev-vdW-DF2's lattice (a = 2.881 Å), and is 8.6 Å thick, with its lowest 57% of atoms held and Al outermost. In rev-vdW-DF2 its surface energy is 26% above that of the lowest face that was tried, (110), at chemical potentials midway between those of the film's equilibria with its two neighbouring solids. In rev-vdW-DF2's tests of this slab with Cl, CO and an adatom, a finer k-mesh than the energies' moved an energy of adsorption by up to 0.02 eV (1.4%), a wider cell (where the site was the same) by 0.007 eV (0.4%), and more held layers by 0.03 eV (1.9%), where the percentages are of those energies' mean size.", "method": "Plane-wave PAW DFT in our DFT code. rev-vdW-DF2 made the structures and vibrations, from starts that learned potentials proposed, and r²SCAN+rVV10, optB88-vdW and RPBE are single points on those structures. optB88-vdW is close kin to rev-vdW-DF2, so their agreement shows little, and RPBE has no dispersion, so it binds large fragments too weakly. A star marks what is adsorbed. Each fragment is alone in its cell on a clean face, where a film that grows is crowded and rough. Energies are electronic, with no zero-point energy unless they say so. The slab is Al72Ni54, with its lowest 72 atoms held, in a cell of 1.49 nm² by 27.5 Å, with a dipole correction. Its k-mesh is 2×2 shifted for structures and 3×3 shifted for energies, which are extrapolated from a Gaussian smearing of 0.2 eV. Each energy had a search for lower electronic states. rev-vdW-DF2's also tested for a magnet, and the other methods have spin only where it found one. Wavenumbers are with the slab held still, so by the reduced mass the stretch of a bond to one of its atoms is too low, by up to about half where that atom is much the lighter. Reactants and products are each at their lowest found, and apart, from runs that aren't among those timed here. For a metal complex that any cycle doses, a whole silane, H2, O2, O3 and N2O, that is only among the forms in which it lands from the gas. Free molecules and solids were relaxed in rev-vdW-DF2 too, in cells and meshes of their own, and each method has one cutoff for them and the slab. Atoms count as bonded within 1.22 times the sum of their covalent radii plus 0.1 Å, and hollows of different stacking aren't told apart.", "search": "The learned potential PET-MAD began 18 scans and 40 guesses with the bonds half made, and refined the lowest, which it also tried at 24 other places. Another learned potential climbed from 32 copies of the lowest tops. DFT tried 1 of the lowest paths, and a lower one may exist. Moves between sites and conformers are taken to be faster than the step. One calculator jumped between all these structures, which is the likely cause of any warning on its trajectory's energy.", "known_errors": ["Against 15 barriers of small molecules on Ru, Rh, Ir and NiAl, derived from measurements (three are those of functionals that match molecular beams, one of them RPBE), the mean absolute error was 0.41 eV (46% of the mean size) in rev-vdW-DF2, 0.50 (55%) in r²SCAN+rVV10, 0.35 (39%) in optB88-vdW and 0.16 (18%) in RPBE. On average rev-vdW-DF2 put the 7 from the gas 0.56 eV (77%) too low, the 5 splittings on the surface 0.29 eV (31%) too low and the 3 recombinations 0.28 eV (22%) too high. In rev-vdW-DF2, 29 differences between them of over 0.2 eV (0.87 on average) were 58% off, and 86% had the right sign. So rev-vdW-DF2 missed our pass mark (0.2 eV and 25%, with differences under 50% off and 85% right in sign). RPBE met it. Trends between faces are barely tested. No measured case had a halogen, a precursor or a large ligand, or was on Mo or a silicide.", "In all 26 whole reactions that were checked against tabulated enthalpies (of metal halides, carbonyls and RuO₄), all four methods put the way from the gaseous precursor to the film too far uphill, by a mean 1.6 to 1.9 eV a molecule (47% to 57% of the mean size). Their spread doesn't show this error, and how it's shared among the steps is unknown.", "A random 162 steps were searched again on PET-MAD alone, about three times as hard and from another seed. In rev-vdW-DF2 its top was over 0.1 eV lower (about 14% of a typical barrier) in 24, and that much higher in 11. Only 10 of the lower ones were converged saddles that lead to the products, and those were at most 0.5 eV lower.", "As a test of the program alone, VASP made r²SCAN+rVV10 single points on the same structures for 1099 steps of smaller fragments without spin. Its barriers differed from our DFT code's by a mean 0.004 eV (0.6% of their mean size), and by at most 0.03."], "outcome": "The top is a saddle that was converged on DFT's forces, with a negative curvature along its mode. DFT relaxations from its two sides gave the structures before and after it. Those could stop at 0.05 eV/Å, so either may be a shelf and no true minimum.", "reaction_energy_eV": {"rev-vdW-DF2": -4.72, "r²SCAN+rVV10": -4.91, "optB88-vdW": -4.68, "RPBE": -2.97, "range": "1.94 eV, 45% of their mean size (0.23 eV without RPBE)", "signs": "agree"}, "in_rev-vdW-DF2": {"apart": {"Ni(iPr-amd)2*": "no bond to the slab", "Ni(CH3CH(CH3)NC(CH3)NC(CH3)CH3)(iPr-amd)*": "Ni to 4 Al; C to 1 Al; N to 1 Al (×4)", "H*": "H to 1 Al"}, "along_the_path": {"before": {"eV_against_the_top_on_the_structures_mesh": -1.12, "parting_C46–H47_Å": 1.11, "bonded": "Ni to 4 Al and 1 Ni; N to 1 Al (×3)"}, "top": {"eV_against_the_top_on_the_structures_mesh": 0.0, "parting_C46–H47_Å": 1.41, "bonded": "Ni to 4 Al; N to 1 Al (×2); C to 1 Al; H to 1 Al"}, "after": {"eV_against_the_top_on_the_structures_mesh": -0.37, "parting_C46–H47_Å": 2.56, "bonded": "Ni to 4 Al; N to 1 Al (×2); C to 1 Al; H to 1 Al"}}, "at_the_top": {"bonds_to_the_slab_Å": {"Ni1–Al(s)": [2.28, 2.45, 2.67, 2.77], "N18–Al(s)": [1.99], "C33–Al(s)": [2.15], "N34–Al(s)": [1.93], "H47–Al(s)": [1.75]}, "own_bonds_Å": {"C2–C6": 1.52, "Ni1–N7": 1.99, "C6–N7": 1.31, "N7–C8": 1.48, "C8–C10": 1.54, "C8–C14": 1.53, "C6–N18": 1.38, "N18–C19": 1.49, "C19–C21": 1.55, "C19–C25": 1.52, "C29–C33": 1.53, "Ni1–N34": 2.15, "C33–N34": 1.49, "N34–C35": 1.49, "C35–C37": 1.52, "C35–C41": 1.53, "Ni1–N45": 2.19, "C33–N45": 1.45, "N45–C46": 1.36, "C46–C48": 1.53, "C46–C52": 1.52}, "bader_charge_e": -3.33, "bader_charges_e": {"Ni1": -0.42, "C2": 0.01, "C6": 0.96, "N7": -1.11, "C8": 0.34, "C10": 0.02, "C14": 0.0, "N18": -1.32, "C19": 0.35, "C21": 0.02, "C25": -0.05, "C29": -0.02, "C33": 0.13, "N34": -1.3, "C35": 0.34, "C37": -0.01, "C41": 0.01, "N45": -1.09, "C46": 0.47, "C48": 0.02, "C52": 0.02}, "work_function_eV": {"clean": 4.24, "with_it": 3.31}, "largest_move_of_a_slab_atom_Å": 0.56, "wavenumbers_cm-1": "501i 48 55 75 81 87 96 102 108 116 125 130 134 141 148 150 159 169 175 178 185 194 195 204 212 225 231 242 252 262 273 277 288 293 302 304 317 341 348 351 374 380 403 421 431 447 457 463 485 520 522 588 589 616 674 679 743 775 821 829 842 846 857 883 890 895 906 912 922 929 930 945 950 966 979 983 999 1005 1011 1019 1075 1080 1098 1103 1106 1122 1124 1140 1147 1155 1165 1175 1222 1265 1285 1302 1305 1313 1318 1320 1320 1334 1335 1339 1343 1348 1349 1354 1360 1365 1403 1404 1409 1412 1421 1423 1424 1425 1427 1431 1434 1435 1439 1442 1448 1453 1455 1457 1459 1469 1480 1540 2800 2840 2868 2872 2910 2918 2922 2922 2931 2937 2937 2944 2946 2948 2950 2978 2982 2982 2984 2996 2999 3000 3005 3006 3006 3012 3018 3026 3030 3044 3048 3061 3087", "structure_Å": "Ni1 0.00 0.00 1.64; C2 1.61 -3.44 3.70; H3 1.64 -4.35 3.07; H4 1.29 -3.75 4.70; H5 2.62 -3.06 3.76; C6 0.68 -2.44 3.03; N7 0.94 -1.16 2.96; C8 1.95 -0.52 3.84; H9 1.64 0.53 3.80; C10 1.83 -0.91 5.33; H11 2.33 -0.12 5.93; H12 0.78 -0.95 5.64; H13 2.32 -1.86 5.58; C14 3.40 -0.59 3.36; H15 4.03 0.08 3.97; H16 3.48 -0.25 2.31; H17 3.83 -1.60 3.41; N18 -0.43 -2.92 2.37; C19 -1.07 -4.04 3.12; H20 -0.39 -4.92 3.13; C21 -1.40 -3.64 4.57; H22 -0.57 -3.13 5.09; H23 -1.65 -4.54 5.15; H24 -2.27 -2.97 4.60; C25 -2.38 -4.50 2.51; H26 -3.06 -3.65 2.31; H27 -2.22 -5.13 1.61; H28 -2.92 -5.17 3.20; C29 -2.21 3.21 2.65; H30 -1.96 4.22 2.28; H31 -2.21 3.27 3.75; H32 -3.25 3.01 2.34; C33 -1.30 2.13 2.09; N34 -1.94 0.79 2.11; C35 -2.66 0.46 3.37; H36 -3.40 1.26 3.56; C37 -3.44 -0.84 3.19; H38 -2.76 -1.64 2.87; H39 -3.92 -1.14 4.14; H40 -4.24 -0.72 2.44; C41 -1.73 0.37 4.58; H42 -1.15 1.29 4.71; H43 -2.32 0.19 5.49; H44 -1.02 -0.46 4.43; N45 0.06 1.98 2.57; C46 0.89 3.02 2.85; H47 1.21 3.68 1.64; C48 0.43 4.28 3.59; H49 1.30 4.94 3.73; H50 0.03 4.02 4.58; H51 -0.32 4.86 3.05; C52 2.32 2.67 3.24; H53 2.71 1.85 2.62; H54 2.37 2.38 4.30; H55 2.97 3.55 3.10; Al(s) -0.50 2.13 0.10; Al(s) 1.63 0.01 0.05; Al(s) -2.44 0.19 0.34; Al(s) -0.51 -2.14 0.55; Al(s) 1.57 4.08 -0.02"}}, "notes": ["Ni(iPr-amd)2* is taken as it lands from the gas, with no full bond from its Ni to the slab. A form with one may be much lower, and may be the one in which it lands on another face.", "Whatever has over nine atoms other than H is in a wider cell than the rest. Each energy is taken against its own cell's clean slab.", "In RPBE the reactant lies above the free molecule at this structure, so that method's rates here mean little.", "In rev-vdW-DF2, r²SCAN+rVV10, optB88-vdW, RPBE the top lies below the reactants or the products, so the barrier is at least the rise to the higher of those."], "run_times": ["a search for a fragment's poses with the learned potential PET-MAD (181 atoms): 2,712 s on 16 vCPUs (AMD EPYC).", "a search for a step's saddles with the learned potential PET-MAD (181 atoms): 4,159 s on 16 vCPUs (Intel Xeon).", "rev-vdW-DF2 search for a saddle and its ends in our DFT code, with the learned potential PET-MAD choosing the steps (181 atoms): 5,236 s on 16 vCPUs (Intel Xeon).", "rev-vdW-DF2 relaxation of a slab in our DFT code (126 atoms): 69 s on 16 vCPUs (Intel Xeon).", "rev-vdW-DF2 single point on a slab in our DFT code, with a search for lower electronic states, 2 runs (126 atoms): 41 to 721 s each on 16 vCPUs (AMD EPYC).", "r²SCAN+rVV10 single point on a slab in our DFT code, with a search for lower electronic states, 2 runs (126 to 181 atoms): 311 to 985 s each on 16 vCPUs (Intel Xeon).", "optB88-vdW single point on a slab in our DFT code, with a search for lower electronic states, 2 runs (126 to 181 atoms): 102 to 259 s each on 16 vCPUs (AMD EPYC, Intel Xeon).", "RPBE single point on a slab in our DFT code, with a search for lower electronic states, 2 runs (126 to 181 atoms): 79 to 196 s each on 16 vCPUs (AMD EPYC, Intel Xeon).", "searches for saddles and their ends with a learned potential, and not DFT (181 atoms): 21 s on one shared H100.", "rev-vdW-DF2 single point on a slab in our DFT code, with a search for lower electronic states (181 atoms): 397 s on 32 vCPUs (AMD EPYC).", "rev-vdW-DF2 force constants of an adsorbate by finite differences in our DFT code, 6 runs (181 atoms): 1,307 to 2,912 s each on 16 vCPUs (AMD EPYC, Intel Xeon).", "a run of our DFT code that needed more memory, 4 runs (181 atoms): 911 to 1,617 s each on 16 vCPUs (AMD EPYC, Intel Xeon).", "rev-vdW-DF2 force constants of an adsorbate by finite differences in our DFT code, 4 runs (181 atoms): 842 to 2,915 s each on 32 vCPUs (AMD EPYC, Intel Xeon)."]}